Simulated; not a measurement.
{"material": "amorphous SiO₂/largely crystalline HfO₂ with an oxide layer of 75% Ta and 25% Dy", "family": "dipole layers between amorphous silica and largely crystalline hafnia", "design": {"dopant": "Dy", "codopant": "Ta", "share": 75}, "added_cations_1e14_per_cm2": {"Dy": 1.81, "Ta": 5.44}, "method": "Learned potentials made this structure. NEP89 quenched the two films, and PET-MAD relaxed them, and then, with every mass set to 25 u, melted the middle of the stack at 5000 K, held it at 3200 K for 4.5 ps, cooled it to 1400 K in 9 ps and then to 100 K, and relaxed it. r²SCAN in our DFT code at 500 eV (PAW, Γ point, dipole correction) then relaxed it for up to 12 steps, towards 0.12 eV/Å. Atoms tagged 0 stayed where the potentials put them, and those tagged 2 moved as one body. The undoped stacks' and crystalline oxides' values were calculated beforehand in our DFT code, with the same PAW files. A threshold shift is the vacuum step of a blank, which is the same stack with a layer of HfO₂, less this stack's. The learned potential is poor for open 4f shells, so it melted Y in place of Dy, and only the DFT relaxation tells the two apart. There Dy is trivalent, with its 4f electrons held in the core, so their levels are left out of the gap.", "check_against_measurements": "This method missed its check: for six elements, differences between mean shifts were 0.32 V off, where 0.25 was allowed and predicting no change gives 0.44. That supports a large change's direction, and not its size. The other quantities are unchecked. Measured with Dy alone, in other stacks: about −0.25 V from a 1 nm cap, of which an unknown share reached the interface (Van Elshocht et al., Journal of Vacuum Science and Technology B 27, 209, 2009).", "limits": "There is no silicon channel, gate metal or fixed charge, and the layer was put at the interface by hand. The potentials have no explicit long-range electrostatics. PET-MAD's energies favour large dipoles more than r²SCAN's do, so it probably exaggerates differences between layers. The slab's free faces can set its gap. The melt's height is fixed by an assumed volume for each oxide, which the added thickness mostly repeats.", "note": "This is one small glass. Its step scatters from glass to glass by 0.6 to 1.2 V, depending on the layer, so only the mean of many is a prediction. A state's shares are as our DFT code divides it among the atoms, and another division would give other shares.", "caution": "Some of these results are doubtful; see the notes after them.", "zero_of_the_shifts": "The blank only adds HfO₂ to HfO₂, which should shift nothing, yet its vacuum step lies 0.26 ± 0.05 V from that of the stack with no layer, for an unknown cause. So the zero of these shifts is unsure by about that much, and those from the blank were mostly more negative than the measured ones. This layer's mean shift is negative from the blank and positive from the stack with no layer, so the calculation doesn't show which way it moves a threshold.", "threshold_shift_of_all_cells_V": {"mean": -0.129, "standard_error": 0.079, "cells": 127, "mean_from_the_stack_with_no_layer": 0.136}, "r2SCAN": {"vacuum_step_hafnia_less_silica_eV": -1.548, "slab_gap_eV": 4.045, "highest_filled_state_shares": {"O": 0.94, "Si": 0.02, "Hf": 0.02, "Dy": 0.01, "Ta": 0.0}, "lowest_empty_state_shares": {"O": 0.35, "Si": 0.0, "Hf": 0.07, "Dy": 0.0, "Ta": 0.57}, "threshold_shift_V": 0.78, "largest_force_left_eV_per_angstrom": 0.11, "dopants": {"Dy": {"effective_coordination_number": 5.05, "oxygen_bond_angstrom": 2.277, "share_of_its_oxygens_on_Si": 0.17, "share_of_its_oxygens_on_Hf": 0.83}, "Ta": {"effective_coordination_number": 5.27, "oxygen_bond_angstrom": 1.954, "share_of_its_oxygens_on_Si": 0.22, "share_of_its_oxygens_on_Hf": 0.63}}, "Si_O_Si_bridges": 44, "oxygens_on_one_Si": 8, "O_O_bonds": 0}, "structure_from_the_learned_potentials": {"cell_angstrom": [10.5, 10.5, 30.0], "elements": "O Si Si O O Si Si O O Si O O O O O O Si Si O O O O O Si O O O O O Si O O Si Si Si O O O O O Si O Si O O Si O Si O O O O O O Si Si Si O Si O Si O O O O O Si Si Si O O O O O Hf O O O O O Hf O Hf O Hf O O O O Hf O O O O O Hf O Hf Hf O Hf O O Hf Hf O O O O Hf O O Hf O O Hf Hf O Hf Hf O Hf Hf O O O Hf O O O O Hf O Hf O O Hf Hf O O O O O O O Dy O Dy O Ta Ta O O O O O O O O Ta Ta O O O O O Ta O O Ta", "tags": "10001001011011011111001100001111101001110010110010011001110010110010011122221221212122121122222112222121121211221221121211111121211221122211111111111111111111111111111111", "positions_angstrom": [[1.07, 3.198, 10.893], [0.858, 0.258, 6.74], [0.683, 7.931, 6.392], [0.767, 7.976, 8.023], [5.157, 4.112, 13.361], [5.648, 7.048, 6.647], [1.409, 3.101, 6.806], [2.776, 4.877, 14.242], [6.904, 7.275, 5.595], [3.49, 1.54, 11.991], [0.356, 8.545, 12.126], [8.52, 2.298, 8.268], [2.899, 2.767, 12.881], [7.595, 1.058, 13.385], [2.857, 6.079, 8.112], [2.515, 0.234, 12.204], [1.322, 7.214, 11.999], [3.765, 3.591, 13.979], [8.896, 7.248, 11.537], [2.154, 9.119, 10.16], [10.346, 3.455, 6.547], [1.143, 9.414, 5.858], [9.776, 1.481, 11.925], [9.481, 8.723, 11.313], [4.306, 6.373, 5.991], [8.108, 4.556, 7.046], [7.948, 8.412, 7.679], [8.141, 2.042, 5.795], [8.353, 9.768, 11.806], [7.944, 2.818, 9.726], [7.342, 5.201, 12.239], [1.642, 6.597, 10.503], [5.296, 8.181, 10.544], [8.178, 8.204, 6.059], [8.272, 0.886, 11.92], [1.36, 10.481, 8.263], [1.685, 6.778, 5.865], [3.312, 1.973, 10.404], [6.212, 9.196, 9.64], [2.678, 7.946, 12.504], [8.206, 0.493, 6.348], [6.148, 6.028, 7.795], [6.632, 4.721, 13.637], [6.993, 0.261, 7.443], [10.298, 3.686, 13.162], [2.885, 9.297, 11.61], [1.627, 2.932, 8.392], [8.802, 3.104, 6.872], [9.957, 9.233, 9.844], [5.395, 8.51, 7.376], [6.852, 3.969, 9.298], [9.067, 3.592, 10.632], [4.229, 7.108, 9.968], [9.749, 0.4, 6.863], [2.838, 5.842, 6.518], [2.314, 3.148, 9.88], [7.626, 6.362, 11.144], [6.337, 7.314, 11.383], [6.639, 9.308, 8.112], [1.596, 1.596, 6.172], [10.198, 3.039, 11.681], [2.412, 4.269, 6.233], [4.53, 9.244, 11.497], [7.47, 1.56, 10.651], [9.667, 7.594, 5.869], [8.064, 9.692, 5.354], [2.974, 6.1, 9.703], [0.899, 9.18, 9.114], [7.376, 5.182, 8.364], [8.001, 6.088, 9.568], [6.381, 5.895, 14.764], [3.169, 4.528, 10.051], [4.587, 6.595, 22.835], [4.257, 8.344, 24.646], [3.109, 10.095, 24.22], [7.066, 4.845, 24.6], [0.46, 5.174, 20.973], [9.51, 8.348, 24.643], [7.109, 10.098, 22.64], [8.184, 3.22, 16.62], [0.445, 1.345, 23.114], [3.404, 2.475, 18.613], [5.702, 4.844, 23.121], [5.831, 2.814, 18.934], [3.112, 3.094, 24.218], [1.814, 4.85, 24.596], [1.962, 0.683, 16.642], [7.115, 6.589, 22.638], [6.266, 5.31, 17.699], [7.353, 9.7, 17.203], [4.585, 3.095, 22.827], [4.583, 10.098, 22.835], [9.836, 6.598, 22.83], [1.812, 1.345, 24.586], [9.509, 4.85, 24.646], [9.783, 6.724, 20.439], [0.488, 10.461, 18.91], [8.365, 6.595, 24.223], [5.7, 1.347, 23.125], [9.507, 1.341, 24.642], [8.363, 3.096, 24.228], [4.406, 10.332, 17.681], [1.859, 3.099, 22.634], [2.128, 2.763, 20.35], [4.49, 4.465, 18.708], [7.115, 3.095, 22.642], [3.144, 0.964, 20.514], [9.835, 3.099, 22.838], [0.564, 1.426, 20.982], [1.712, 9.924, 20.454], [9.829, 10.095, 22.825], [7.068, 8.345, 24.592], [2.445, 2.785, 16.746], [1.859, 10.092, 22.633], [1.864, 6.594, 22.633], [7.051, 2.97, 20.532], [7.366, 9.912, 20.656], [4.254, 1.349, 24.646], [4.758, 1.025, 19.194], [3.111, 6.594, 24.221], [8.214, 5.83, 19.497], [3.233, 9.234, 16.561], [6.401, 6.84, 19.916], [8.328, 6.42, 16.672], [8.641, 3.28, 19.26], [0.613, 8.254, 21.073], [0.45, 4.849, 23.119], [2.878, 8.676, 19.656], [1.816, 8.347, 24.59], [3.858, 2.721, 15.342], [6.634, 0.008, 18.908], [8.363, 10.094, 24.222], [7.066, 1.349, 24.601], [0.154, 10.38, 16.826], [4.53, 6.406, 19.434], [4.256, 4.841, 24.641], [0.449, 8.348, 23.115], [5.698, 8.346, 23.122], [10.113, 5.108, 17.62], [5.896, 1.282, 21.021], [0.807, 2.737, 18.783], [8.487, 1.191, 20.669], [1.166, 8.571, 16.604], [8.405, 8.283, 20.382], [0.376, 6.241, 15.43], [5.652, 10.288, 13.96], [5.86, 8.473, 20.991], [2.47, 6.626, 20.352], [8.96, 0.777, 17.844], [0.903, 4.788, 14.321], [6.117, 6.928, 16.38], [4.353, 7.431, 16.529], [9.187, 8.813, 16.95], [3.144, 4.462, 20.308], [9.701, 0.995, 15.338], [3.183, 4.602, 17.31], [0.757, 6.028, 12.849], [3.864, 9.725, 14.864], [0.389, 7.11, 18.796], [9.825, 1.624, 19.336], [10.219, 7.063, 16.988], [0.908, 3.453, 15.683], [6.826, 0.777, 15.856], [7.591, 3.544, 14.176], [6.634, 8.634, 15.598], [6.642, 7.935, 18.106], [8.12, 1.962, 15.157], [4.937, 1.205, 12.566], [6.132, 4.769, 20.853], [8.332, 4.721, 17.763]]}, "structure_after_r2SCAN": {"cell_angstrom": [10.5, 10.5, 30.0], "elements": "O Si Si O O Si Si O O Si O O O O O O Si Si O O O O O Si O O O O O Si O O Si Si Si O O O O O Si O Si O O Si O Si O O O O O O Si Si Si O Si O Si O O O O O Si Si Si O O O O O Hf O O O O O Hf O Hf O Hf O O O O Hf O O O O O Hf O Hf Hf O Hf O O Hf Hf O O O O Hf O O Hf O O Hf Hf O Hf Hf O Hf Hf O O O Hf O O O O Hf O Hf O O Hf Hf O O O O O O O Dy O Dy O Ta Ta O O O O O O O O Ta Ta O O O O O Ta O O Ta", "tags": "10001001011011011111001100001111101001110010110010011001110010110010011122221221212122121122222112222121121211221221121211111121211221122211111111111111111111111111111111", "positions_angstrom": [[1.11, 3.246, 10.886], [0.858, 0.258, 6.74], [0.683, 7.931, 6.392], [0.767, 7.976, 8.023], [5.155, 4.17, 13.223], [5.648, 7.048, 6.647], [1.409, 3.101, 6.806], [2.767, 4.897, 14.103], [6.904, 7.275, 5.595], [3.528, 1.518, 11.924], [0.366, 8.547, 12.122], [8.52, 2.298, 8.268], [2.945, 2.75, 12.804], [7.665, 1.125, 13.318], [2.857, 6.079, 8.112], [2.546, 0.226, 12.178], [1.317, 7.203, 11.962], [3.786, 3.628, 13.869], [8.917, 7.256, 11.513], [2.157, 9.098, 10.162], [10.346, 3.455, 6.547], [1.143, 9.414, 5.858], [9.845, 1.447, 11.803], [9.491, 8.731, 11.308], [4.306, 6.373, 5.991], [8.108, 4.556, 7.046], [7.948, 8.412, 7.679], [8.141, 2.042, 5.795], [8.358, 9.769, 11.804], [7.952, 2.825, 9.716], [7.392, 5.188, 12.178], [1.672, 6.58, 10.48], [5.314, 8.161, 10.539], [8.178, 8.204, 6.059], [8.327, 0.894, 11.865], [1.36, 10.481, 8.263], [1.685, 6.778, 5.865], [3.312, 1.939, 10.342], [6.217, 9.189, 9.642], [2.668, 7.924, 12.501], [8.206, 0.493, 6.348], [6.148, 6.028, 7.795], [6.631, 4.744, 13.552], [6.993, 0.261, 7.443], [10.273, 3.638, 13.131], [2.896, 9.275, 11.612], [1.627, 2.932, 8.392], [8.802, 3.104, 6.872], [9.961, 9.253, 9.845], [5.395, 8.51, 7.376], [6.852, 3.969, 9.298], [9.088, 3.593, 10.604], [4.259, 7.086, 9.96], [9.749, 0.4, 6.863], [2.838, 5.842, 6.518], [2.339, 3.148, 9.859], [7.659, 6.364, 11.111], [6.367, 7.306, 11.37], [6.639, 9.308, 8.112], [1.596, 1.596, 6.172], [10.229, 3.028, 11.631], [2.412, 4.269, 6.233], [4.543, 9.204, 11.508], [7.492, 1.553, 10.619], [9.667, 7.594, 5.869], [8.064, 9.692, 5.354], [3.004, 6.08, 9.694], [0.899, 9.18, 9.114], [7.376, 5.182, 8.364], [8.03, 6.092, 9.54], [6.386, 5.94, 14.646], [3.224, 4.51, 10.03], [4.581, 6.671, 22.704], [4.251, 8.42, 24.515], [3.103, 10.171, 24.089], [7.06, 4.921, 24.468], [0.462, 5.249, 20.84], [9.504, 8.424, 24.512], [7.103, 10.174, 22.509], [8.261, 3.277, 16.543], [0.439, 1.421, 22.982], [3.417, 2.534, 18.495], [5.696, 4.92, 22.99], [5.849, 2.856, 18.797], [3.106, 3.17, 24.086], [1.808, 4.926, 24.465], [1.999, 0.732, 16.495], [7.109, 6.665, 22.507], [6.292, 5.37, 17.57], [7.39, 9.745, 17.096], [4.579, 3.171, 22.696], [4.577, 10.173, 22.704], [9.83, 6.674, 22.699], [1.806, 1.421, 24.455], [9.503, 4.926, 24.515], [9.8, 6.808, 20.293], [0.524, 10.535, 18.778], [8.359, 6.671, 24.092], [5.694, 1.423, 22.994], [9.501, 1.417, 24.51], [8.357, 3.172, 24.097], [4.407, 10.381, 17.555], [1.853, 3.175, 22.502], [2.13, 2.836, 20.218], [4.512, 4.522, 18.584], [7.109, 3.171, 22.511], [3.141, 1.035, 20.388], [9.829, 3.175, 22.707], [0.559, 1.509, 20.852], [1.731, 9.988, 20.335], [9.823, 10.171, 22.694], [7.062, 8.42, 24.461], [2.485, 2.829, 16.634], [1.853, 10.168, 22.502], [1.858, 6.67, 22.502], [7.051, 3.029, 20.397], [7.377, 9.977, 20.532], [4.248, 1.425, 24.515], [4.763, 1.074, 19.07], [3.105, 6.67, 24.09], [8.216, 5.906, 19.395], [3.265, 9.328, 16.367], [6.388, 6.908, 19.785], [8.359, 6.484, 16.555], [8.657, 3.352, 19.154], [0.613, 8.332, 20.943], [0.444, 4.925, 22.988], [2.935, 8.74, 19.622], [1.81, 8.423, 24.459], [3.912, 2.795, 15.249], [6.634, 0.052, 18.787], [8.357, 10.17, 24.091], [7.06, 1.425, 24.47], [0.194, 10.426, 16.705], [4.53, 6.468, 19.299], [4.25, 4.917, 24.51], [0.443, 8.424, 22.984], [5.692, 8.422, 22.99], [10.134, 5.183, 17.519], [5.891, 1.349, 20.891], [0.816, 2.803, 18.652], [8.485, 1.261, 20.536], [1.21, 8.627, 16.449], [8.439, 8.381, 20.232], [0.392, 6.282, 15.308], [5.774, 10.274, 13.801], [5.878, 8.543, 20.858], [2.462, 6.679, 20.231], [8.97, 0.819, 17.732], [0.899, 4.789, 14.232], [6.138, 6.992, 16.25], [4.381, 7.516, 16.354], [9.232, 8.866, 16.838], [3.156, 4.522, 20.183], [9.741, 1.034, 15.236], [3.206, 4.664, 17.19], [0.695, 5.997, 12.744], [3.95, 9.825, 14.698], [0.434, 7.186, 18.668], [9.831, 1.692, 19.21], [10.252, 7.128, 16.856], [0.93, 3.489, 15.617], [6.853, 0.811, 15.761], [7.548, 3.57, 14.143], [6.707, 8.678, 15.475], [6.655, 7.987, 17.979], [8.153, 2.004, 15.101], [4.994, 1.197, 12.446], [6.127, 4.829, 20.709], [8.354, 4.799, 17.664]]}, "notes_on_the_results": {"known_limit": "Where our DFT code holds a lanthanide's 4f shell in the core, it uses pslibrary's PAW files with an added f projector. That projector was set by agreement with VASP, so a repeat in VASP isn't wholly independent. "}, "run_times": ["melt and quench of 2 cells with the learned potential PET-MAD, 64 runs (170 atoms): 2,599 to 6,915 s each on 4 vCPUs (AMD EPYC, Intel Xeon).", "r²SCAN relaxation in our DFT code, 128 runs (170 atoms): 125 to 1,267 s each on 16 vCPUs (AMD EPYC, Intel Xeon).", "HSE06 single point in our DFT code, 4 runs (170 atoms): 543 to 1,200 s each on 16 vCPUs (AMD EPYC, Intel Xeon)."]}